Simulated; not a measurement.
{"formula": "Ba4SiP4", "space_group": "P4_2/nmc", "property": "Bader charges", "method": {"name": "r²SCAN+rVV10, with Bader's analysis of the density", "program": "our DFT code", "known_error": "In our tests on over 100 crystals, our DFT code's and VASP's mean charges of an element differed by 0.01 e in the median, and by about 0.3 e at most, in perchlorates, where our DFT code's match a calculation with all the electrons."}, "notes": ["A Bader charge is not an oxidation state: in a salt it's usually smaller, and in an alloy it also counts how the atoms share the space.", "Our own script averages the atoms' charges, and gives any maximum of the density on a bond between two like atoms of a non-metal or metalloid to those atoms."], "caution": "The crystal's structure or ground state is in some doubt; see the notes after the results.", "structure": {"origin_choice": 2, "cell": {"a": 9.114, "c": 6.65}, "sites": [["Ba", "8g", 0.25, 0.0203, 0.5718], ["Si", "2a", 0.75, 0.25, 0.75], ["P", "8g", 0.25, 0.538, 0.0604]], "relaxed_in": "r²SCAN+rVV10", "starting_structure": "a calculated one from the Alexandria database"}, "values": {"mean_charges_e": {"Ba": 1.34, "Si": 1.6, "P": -1.73}, "mean_basin_volumes_Å3": {"Ba": 29.2, "Si": 9.9, "P": 37.4}}, "ground_state": {"method": "r²SCAN+rVV10", "program": "our DFT code", "energy_above_hull_meV_per_atom": 32, "magnetic_order": "none"}, "notes_on_the_results": {"notes": ["The remaining notes are on the crystal's structure and ground state.", "The crystal lies 32 meV per atom above another structure of this formula, one from the Materials Project in space group P-43n.", "At its size, the gap in r²SCAN+rVV10 is typically 20 to 40% too narrow, by our tests, and can be under half the real one."]}, "run_times": {"this_property": ["Our DFT code, r²SCAN+rVV10 single point with Bader charges (18 atoms, 72 k-points): 38 s on 4 vCPUs (AMD EPYC)."]}}